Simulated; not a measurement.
{"formula": "CaMnCoC2", "space_group": "I-4m2", "property": "altermagnetism and spin splitting", "method": {"name": "r²SCAN", "program": "dft", "known_error": "Its classing of a given order agreed with a second analysis for all 137 antiferromagnets in our tests, so it is as sure as the calculated order and structure."}, "notes": ["The remaining notes are on the crystal's structure and ground state.", "r²SCAN puts the magnetic metals Cr, Fe and Co too low in energy beside many of their compounds, so one that has been made can seem unstable, most of all where that element is among its competing phases.", "r²SCAN can give a metal moments that are too large, or that the real one lacks, and can choose the wrong order."], "caution": "The crystal's structure or ground state is in some doubt; see the notes after the results.", "structure": {"cell": {"a": 3.447, "c": 10.068}, "sites": [["Ca", "2a", 0, 0, 0], ["Mn", "2c", 0, 0.5, 0.25], ["Co", "2d", 0, 0.5, 0.75], ["C", "4e", 0, 0, 0.3374]], "relaxed_in": "r²SCAN", "starting_structure": "a calculated one from the Alexandria database"}, "values": {"is_altermagnet": false, "largest_spin_moment_within_a_sphere_μB": 1.75}, "ground_state": {"method": "r²SCAN", "program": "dft", "energy_above_hull_meV_per_atom": 160, "magnetic_order": "antiferromagnetic", "kind_of_order_is_decided_in_this_method": false}, "notes_on_the_results": {"notes": ["In the calculated order, spins are parallel out to 4.87 Å, and opposed in all of the Mn–Mn pairs at 5.59 Å and in none at 6.89 Å. The real crystal's pattern can be another.", "It isn't an altermagnet, since a translation takes one spin's atoms to the other's, which makes the two spins' bands the same at every k-point. None of the orders that were searched is one.", "The remaining notes are on the crystal's structure and ground state.", "The magnetic order is undecided, since the lowest states are too close to rank with confidence."]}}